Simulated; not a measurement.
{"formula": "KClO4", "space_group": "Pnma", "property": "relaxed structure and ground state", "method": {"name": "r²SCAN+D3", "program": "dft", "in_general": "The crystal is relaxed with density functional theory in a plane-wave PAW code, using r²SCAN+D3, with spin. That is r²SCAN, a meta-GGA functional, with the D3(BJ) correction for dispersion forces. DFT starts from a learned potential's guess (PET-MAD or PET-OMat) where that lies near the starting structure, and from the starting structure too where the guess goes far. A few collinear magnetic orders are tried wherever a moment survives, and the relaxation keeps the starting symmetry unless such an order lowers it. All this is at 0 K, for perfectly ordered crystals, without zero-point energy, spin–orbit coupling or a Hubbard U. D3 adds an attraction between pairs of atoms, whose strength goes by their elements and their numbers of neighbours. It is used with Becke–Johnson damping and without its three-body term. D4 has one, but its pair terms differ too, since they depend on charges and have other fitted numbers. In the binding between layers, chains or molecules, that difference outweighed the triples in about half of 38 crystals that we compared. For some elements the pairs' strength can change abruptly with the number of neighbours, which put steps of up to 75 meV per atom in the energies of their measured crystals as we scaled the cells. Such steps turned up with Cr, Mn, Fe, Co, Ni, Ge, Mo, Tc, Ru, Pd, In, Sn, W, Re, Tl and Pb, though seldom with some of them."}, "values": {"volume_Å3_per_atom": 14.52, "density_g_per_cm3": 2.64, "formation_energy_eV_per_atom": -0.786, "band_gap_eV": 6.84, "least_direct_gap_eV": 6.87, "magnetic_order": "none"}, "structure": {"cell": {"a": 8.708, "b": 5.581, "c": 7.17}, "sites": [["K", "4c", 0.1802, 0.25, 0.1603], ["Cl", "4c", 0.0709, 0.25, 0.688], ["O", "4c", 0.1978, 0.25, 0.5577], ["O", "4c", 0.4266, 0.25, 0.91], ["O", "8d", 0.0811, 0.0387, 0.8059]], "relaxed_in": "r²SCAN+D3", "starting_structure": "a measured one from the Crystallography Open Database", "before_relaxation": {"space_group": "Pnma", "cell": {"a": 8.768, "b": 5.624, "c": 7.204}, "sites": [["K", "4c", 0.1804, 0.25, 0.1614], ["Cl", "4c", 0.0695, 0.25, 0.6884], ["O", "4c", 0.194, 0.25, 0.5571], ["O", "4c", 0.4254, 0.25, 0.9061], ["O", "8d", 0.0809, 0.0406, 0.8056]]}}, "measured": ["Measured at 120 K: a = 8.768 Å, b = 5.624 Å and c = 7.204 Å (Marabello et al., Acta Crystallographica A, 2004; COD 9011079). The relaxed volume is 1.9% smaller. In the measured cell, the relaxed fractional coordinates put every atom within 0.04 Å of its measured place."], "notes_on_the_results": {"notes": ["Relaxed KClO₄: space group Pnma, 24 atoms in the primitive cell, 14.52 Å³ per atom, 2.64 g/cm³", "Neighbours: K has 10 O at 2.80 to 3.08 Å [2 more O at 3.44 Å]. Cl has 4 O (1 at 1.44 and 3 at 1.45 Å). O1 has 1 Cl at 1.45 Å and 3 K (1 at 2.85 and 2 at 3.08 Å). O2 has 1 Cl at 1.44 Å and 1 K at 2.80 Å. O3 has 1 Cl at 1.45 Å and 3 K (1 at 2.80, 1 at 2.83 and 1 at 2.93 Å).", "Formation energy: −0.786 eV per atom, from bcc K (space group Im-3m), Cl₂ molecules and O₂ molecules.", "Magnetism: no moments survive from a start with parallel spins.", "Band gap (r²SCAN+D3): 6.84 eV, indirect, from a point near k = (0, 0, 0.3) to Γ. At their nearest, the two edges' k-points lie 0.27 Å⁻¹ apart. The least direct gap is 6.87 eV, at Γ. Here k is in the reciprocal axes of the conventional cell."]}, "run_times": {"this_calculation": ["r²SCAN+D3 single point (24 atoms, 24 k-points, spin-polarised): 13 s on 4 vCPUs (AMD EPYC).", "r²SCAN+D3 single point (24 atoms, 120 k-points): 6 s on 16 vCPUs (AMD EPYC).", "r²SCAN+D3 relaxation (24 atoms, 24 k-points, 6 steps): 6 s on 16 vCPUs (AMD EPYC).", "r²SCAN+D3 single point with band energies (24 atoms, 24 k-points, bands at 55 k-points): 8 s on 16 vCPUs (AMD EPYC).", "r²SCAN+D3 single point with band energies (24 atoms, 24 k-points, bands at 15 k-points): 11 s on 4 vCPUs (AMD EPYC).", "s-dftd3, D3 dispersion energies at several volumes (24 atoms): 1 s on 4 vCPUs (Intel Xeon).", "Together these used 7.0 vCPU-minutes."]}}